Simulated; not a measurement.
{"formula": "K2Sc2USe6", "space_group": "C2/m", "property": "altermagnetism and spin splitting", "method": {"name": "r²SCAN+rVV10", "program": "dft", "known_error": "Its classing of a given order agreed with a second analysis for all 137 antiferromagnets in our tests, so it is as sure as the calculated order and structure."}, "notes": ["These values belong to the calculated collinear order, which may well not be the real one, and another order would have others.", "The values leave out spin–orbit coupling.", "The remaining notes are on the crystal's structure and ground state.", "A partly filled 5f shell has several states in r²SCAN, and a calculation can end in one that is up to 0.1 eV per atom above the lowest, with another gap and another ranking of the magnetic orders.", "The moments on uranium are the spins alone, without the orbital moment, which opposes the spin and is usually as large or larger. The real moments on uranium, and their order, may be quite different, or they may vanish.", "r²SCAN puts the filled 5f levels of uranium too high and the empty ones too low, so the real gap may be much wider than r²SCAN's.", "With spin–orbit coupling a gap in r²SCAN+rVV10 is usually too narrow, so it needn't be nearer the real one than the gap without.", "r²SCAN+rVV10 can choose the wrong magnetic order, or give one to a crystal that really has none."], "caution": "The crystal's structure or ground state is in some doubt; see the notes after the results.", "structure": {"cell": {"a": 6.931, "b": 11.984, "c": 7.996, "beta": 106.4}, "sites": [["K", "4g", 0, 0.1649, 0], ["Sc", "4h", 0, 0.334, 0.5], ["U", "2c", 0, 0, 0.5], ["Se", "4i", 0.2817, 0, 0.3011], ["Se", "8j", 0.2374, 0.1715, 0.6978]], "relaxed_in": "r²SCAN+rVV10", "starting_structure": "a calculated one from the Alexandria database"}, "values": {"is_altermagnet": false, "largest_spin_moment_within_a_sphere_μB": 1.98}, "ground_state": {"method": "r²SCAN+rVV10", "program": "dft", "energy_above_hull_meV_per_atom": 2, "magnetic_order": "antiferromagnetic", "kind_of_order_is_decided_in_this_method": false}, "notes_on_the_results": {"notes": ["In the calculated order, spins are opposed in 2/3 of the U–U pairs at 6.93 Å and in all at 8.00 Å. The real crystal's pattern can be another.", "It isn't an altermagnet, since a translation takes one spin's atoms to the other's, which makes the two spins' bands the same at every k-point. None of the orders that were searched is one.", "The remaining notes are on the crystal's structure and ground state.", "The magnetic order is undecided, since the orders that were compared may have ended in different structures or states.", "The ground state's band edges weren't searched for again with spin–orbit coupling, so its gap with that may be too wide."]}}